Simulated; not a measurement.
{"film": "amorphous In–Ga–Zn oxide (In:Ga:Zn = 10:1:1)", "defect": "one H in an oxygen vacancy", "method": "Plane-wave PAW DFT in VASP 6.6.1, with the potentials In_d, Ga_d_GW, Zn, O and H, at 450 eV, in a periodic amorphous cell of about 72 metal atoms, made self-consistent at the one k-point (¼, ¼, ¼). Each run begins with a rough one in PBEsol, which in a charged cell gives a BRMIX warning, as it starts from neutral atoms. Every run is a single point at a structure that r²SCAN relaxed in our DFT code, in a cell that a learned potential had quenched. A defect's structure is a minimum from a search about one site. It needn't be the lowest there, nor its charge the stable one. The cell has one defect for about 100 O, and a uniform background cancels any charge. Its O are matched to the perfect film's by the least movement, which also names any vacant site, and a distance from the defect is from the nearest of that site and its H. r²SCAN and LAK are meta-GGAs, and HSE06 is a screened hybrid. A shift is a core electron's binding energy, as XPS sees it, less its element's mean in the perfect cell. An initial-state shift has no hole, and is that of the depth of r²SCAN's 1s level, for the metals too. A shift with the hole comes from the cost in total energy of taking an electron from one atom's O 1s, In 3d, Ga 2p or Zn 2p shell and out of the cell, while the valence electrons relax, without spin, and the atoms and the other core electrons are held. That cost less the 1s level's depth is set against its mean over eight O, or two atoms of that metal, drawn at random from the perfect cell, and the difference is added to the initial-state shift. A defect's cell is aligned with the perfect one on the levels of the half of the atoms that lie furthest from the defect. The atoms described are any hydroxyl's O, the nearest metal to any H on metal and, where electrons are trapped, the nearby metal or pair of metals whose spheres gain most s electrons in r²SCAN. Beside an H, those must also match the metals that hold the electrons in our DFT code. If that leaves no O or no metal, the most changed one is added, which is that within 4 Å whose 1s level the defect moves most, up or down. In, Ga and Zn count as bonded to O within 2.65, 2.35 and 2.5 Å, and to H within 2.45, 2.2 and 2.25, and H to O within 1.3.", "film's_making": "The film is modelled by 7 cubic, periodic and stoichiometric cells of 177 atoms, with no surface and no hydrogen of their own. A learned potential cooled each from a melt, at 30 K/ps from 1,900 to 700 K, at no pressure. Most compositions were cooled more slowly, but those like this one then tend to crystallise. 1 more of this film's cells was dropped for beginning to crystallise. r²SCAN relaxed the cells to zero pressure, though a cube keeps a shear stress of about 1 GPa, and aged them: it put a vacancy (neutral, and +2) or a proton at each O, or a hydride beside each metal atom, relaxed, undid that and relaxed again, and kept any form that was over 0.04 eV lower with no O–O or metal–metal bond. A wider search can still find lower ones. A sputtered or ALD film isn't made so, and its structure may differ.", "known_errors": "An initial-state shift can have the wrong sign beside a defect: in our first 450 or so defects, r²SCAN's hole added 0.4 to 1.0 eV at a hydroxyl, and took 0.3 to 1.0 eV from a metal with trapped electrons, 0.2 ± 0.1 from a hydride's metal and 0.1 ± 0.2 from an O beside a vacancy. Beside a charged defect that was alone, with no free carriers, the shifts would be roughly 0.2 eV higher for each positive charge and lower for each negative one, which can be 100% of them, and that isn't added. The few drawn atoms leave the zero of the shifts with a hole unsure by about 0.04 eV, or 8% of a shift of 0.5 eV. In five defects' cells, a cutoff of 600 eV or four k-points moved r²SCAN's shifts by at most 0.01 eV, or 2% of their mean size. Between gases, such shifts were within about 5% of those of PySCF with all electrons, though each metal had only two or three gases. No larger cell was tried, and no second code has repeated a film.", "lab_check": "Against hydroxyls' measured O 1s shifts in eight crystalline hydroxides and oxyhydroxides, r²SCAN's were 14% (0.16 eV) off on average, mostly too small, which passes our bar of 25%. LAK's and HSE06's were 12% off. In amorphous InGaZnO₄, ZnGa₂O₄ and ZnAl₂O₄, seven separations of O 1s from a metal's line, less the same in that metal's own oxide, were 92% (0.23 eV) off in r²SCAN, which misses that bar, though the sources themselves scatter by 0.1 to 0.3 eV. The shifts of metal–metal bonds in GaSe and InSe had the right sign and were 33% too small, but are too few for a test. No shift at a vacancy or a hydride was checked.", "series": "XPS shifts: single H atoms in oxygen vacancies in amorphous In–Ga–Zn oxide (In:Ga:Zn = 10:1:1)", "cell": {"name": "cell 6, site 79", "atoms_with_no_defect": "In60 Ga6 Zn6 O105", "side_Å": 13.31, "film's_density_g/cm³": 6.57}, "charge": "+1", "hydrogen_is": "H on metal", "metals_about_the_vacant_site_in_the_perfect_film": "In4", "atoms_within_4_Å_of_the_defect_or_described_below,_by_their_numbers_in_this_cell,_xyz_in_Å": "the vacant site: -0.17 0.76 0.27; H 176: 0.00 0.00 0.00; In 1: -1.04 0.00 -1.38; O 143: -0.84 2.28 1.97; In 21: -1.24 3.00 0.08; O 125: 2.32 -1.08 -0.14; In 46: -0.56 0.31 2.80; O 95: -1.50 2.07 -1.81; O 173: 1.56 0.23 2.59; O 155: -2.85 -0.77 -0.69; O 93: -0.30 -3.22 0.52; O 112: 0.59 3.91 -0.63; In 26: 3.17 0.65 0.96; O 167: -2.76 0.18 2.36; In 39: 0.84 -3.03 -1.23; O 81: 1.50 -1.62 -2.60; O 89: 2.49 2.59 1.52; O 86: -0.90 -0.17 -3.45; O 154: 1.43 1.72 -2.95; Ga 63: 3.14 -0.93 -1.90; O 166: -3.72 2.13 0.16; O 107: -0.88 -1.84 3.31", "atoms": [{"line": "O 1s of atom 89", "is": "the most changed O within 4 Å", "neighbours_(and_how_many_O_each_metal_has)": "In at 2.04 Å (6 O), In at 2.12 Å (6 O), In at 2.13 Å (6 O)", "from_the_defect_Å": 3.47, "in_the_perfect_film": "In at 2.04 Å (6 O), In at 2.10 Å (6 O), In at 2.12 Å (5 O)", "moved_from_there_Å": 0.28, "initial-state_shift_in_r²SCAN_eV": -0.44, "of_which_the_change_from_the_perfect_film_eV": -0.26, "shift_with_the_hole_eV": {"r²SCAN": -0.46, "LAK": -0.46, "HSE06": -0.49}}, {"line": "In 3d of atom 1", "is": "the nearest metal to an H on metal", "neighbours": "O at 2.08, 2.09 and 2.16 Å; H at 1.73 Å; nearest metal In at 3.35 Å", "from_the_defect_Å": 1.73, "in_the_perfect_film": "O at 2.06, 2.09, 2.11 and 2.15 Å; nearest metal In at 3.23 Å", "moved_from_there_Å": 0.14, "initial-state_shift_in_r²SCAN_eV": 0.54, "of_which_the_change_from_the_perfect_film_eV": -0.21, "shift_with_the_hole_eV": {"r²SCAN": 0.43, "LAK": 0.4, "HSE06": 0.44}}], "other_atoms_within_4_Å": {"columns": "the atom (and its neighbours), its distance from the defect in Å, its initial-state shift in r²SCAN, and the change in that from the perfect film, in eV", "rows": ["O 143 (In3, was In4) 2.38 0.35 -0.24", "In 21 (5 O) 2.49 0.44 0.01", "O 125 (In2Ga, was In3Ga) 2.56 -0.25 -0.20", "In 46 (5 O, was 6 O) 2.60 0.74 -0.02", "O 95 (In3Zn) 2.79 0.37 0.07", "O 173 (In4) 2.94 0.17 -0.08", "O 155 (In3) 3.03 -0.07 -0.17", "O 93 (In3) 3.28 -0.25 0.02", "O 112 (In3Zn) 3.36 -0.11 -0.08", "In 26 (6 O, was 5 O) 3.37 0.28 0.09", "O 167 (In3Zn) 3.37 0.68 0.12", "In 39 (5 O, was 6 O) 3.38 -0.25 0.10", "O 81 (In2Ga) 3.41 -0.13 0.02", "O 86 (In4) 3.57 0.53 0.05", "O 154 (In3) 3.70 -0.09 -0.08", "Ga 63 (5 O) 3.78 -0.04 -0.08", "O 166 (In3Zn, was In2Zn) 3.81 0.14 0.12", "O 107 (In3Zn) 3.89 0.43 0.01"]}, "initial-state_shifts_in_r²SCAN_of_the_cell's_104_O": {"mean_change_from_the_perfect_film_of_the_14_within_4_Å_eV": -0.05, "greatest_eV": {"here": 0.87, "at_the_same_sites_in_the_perfect_film": 0.9}, "number_over_+0.8_eV": {"here": 1, "at_the_same_sites_in_the_perfect_film": 1}}, "rough_addition_to_the_shifts_beside_the_defect_if_it_were_alone,_with_no_background_or_free_carriers,_as_a_point_charge_in_the_film's_calculated_static_permittivity_eV": 0.17, "mean_seconds_for_one_hole_on_16_vCPUs,_with_the_last_two_starting_from_r²SCAN's_orbitals": {"the start in PBEsol": 171, "r²SCAN": 260, "LAK": 327, "HSE06": 2030}, "run_times": ["r²SCAN ground state, with core levels and field gradients, in VASP, 2 runs (177 atoms): 793 to 811 s each on 16 vCPUs (AMD EPYC).", "single points with a core hole in r²SCAN, then LAK, then HSE06, in VASP, 2 runs (177 atoms): 2,729 to 2,849 s each on 16 vCPUs (AMD EPYC).", "LAK ground state, with core levels and field gradients, in VASP (177 atoms): 965 s on 16 vCPUs (AMD EPYC).", "HSE06 ground state, with core levels and field gradients, in VASP (177 atoms): 3,879 s on 16 vCPUs (AMD EPYC)."]}